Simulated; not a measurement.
{"material": "amorphous SiO₂/largely crystalline HfO₂ with an oxide layer of U, at 10.9×10¹⁴ cations/cm²", "family": "thinner and thicker dipole layers between amorphous silica and largely crystalline hafnia", "design": {"dopant": "U", "codopant": null, "share": 50, "cations": 12}, "added_cations_1e14_per_cm2": {"U": 10.88}, "method": "Learned potentials made this structure. NEP89 quenched the two films, and PET-MAD relaxed them, and then, with every mass set to 25 u, melted the middle of the stack at 5000 K, held it at 3200 K for 4.5 ps, cooled it to 1400 K in 9 ps and then to 100 K, and relaxed it. r²SCAN at 500 eV (PAW, Γ point, dipole correction) then relaxed it for up to 12 steps, towards 0.12 eV/Å. Atoms tagged 0 stayed where the potentials put them, and those tagged 2 moved as one body. The undoped stacks' and crystalline oxides' values were calculated beforehand in the DFT code, with the same PAW files. A threshold shift is the vacuum step of a blank, which is the same stack with a layer of HfO₂, less this stack's. The blank's layer has as many cations as this one. What HSE06 adds to the blank is taken from a blank with eight. No cell was tested for whether bonds still join the silica to the hafnia.", "check_against_measurements": "At this dose the method failed its check. With La, Al and Y, mean shifts from the blank were 0.37 V off, where predicting no shift gives 0.29, though the three came out in the measured order. From the stack with no layer, which wasn't the check's zero, they were 0.20 V off. The measured values were interpolated or scaled from other doses, and the other elements and quantities are unchecked at this one. No measured shift was compared for U.", "limits": "There is no silicon channel, gate metal or fixed charge, and the layer was put at the interface by hand. The potentials have no explicit long-range electrostatics. PET-MAD's energies favour large dipoles more than r²SCAN's do, so it probably exaggerates differences between layers. The slab's free faces can set its gap. The melt's height is fixed by an assumed volume for each oxide, which the added thickness mostly repeats.", "note": "This is one small glass. Its step scatters from glass to glass by 0.6 to 1.2 V, depending on the layer, so only the mean of many is a prediction. A state's shares are as the DFT code divides it among the atoms, and another division would give other shares.", "zero_of_the_shifts": "The blank only adds HfO₂ to HfO₂, which should shift nothing, yet its vacuum step lies 0.41 ± 0.05 V from that of the stack with no layer, for an unknown cause. So the zero of these shifts is unsure by about that much, and those from the blank were mostly more negative than the measured ones. This layer's mean shift is negative from the blank and positive from the stack with no layer, so the calculation doesn't show which way it moves a threshold.", "threshold_shift_of_all_cells_V": {"mean": -0.301, "standard_error": 0.068, "cells": 117, "mean_from_the_stack_with_no_layer": 0.096}, "r2SCAN": {"vacuum_step_hafnia_less_silica_eV": -1.572, "slab_gap_eV": 1.782, "highest_filled_state_shares": {"Si": 0.01, "O": 0.85, "Hf": 0.01, "U": 0.13}, "lowest_empty_state_shares": {"Si": 0.0, "O": 0.13, "Hf": 0.01, "U": 0.87}, "threshold_shift_V": -0.251, "largest_force_left_eV_per_angstrom": 0.68, "dopants": {"U": {"effective_coordination_number": 4.4, "oxygen_bond_angstrom": 1.997, "share_of_its_oxygens_on_Si": 0.15, "share_of_its_oxygens_on_Hf": 0.36}}, "Si_O_Si_bridges": 43, "oxygens_on_one_Si": 10, "O_O_bonds": 0}, "structure_from_the_learned_potentials": {"cell_angstrom": [10.5, 10.5, 33.0], "elements": "Si Si Si O O O O O Si O O O O O O O O O Si O Si O O O Si O O O O O Si O Si O O Si Si O Si Si Si O O O Si O O O Si O O Si O Si Si O O O O O O O O Si O O O Si Si O Si Si Hf O O Hf Hf O Hf O O O O O O Hf O Hf O Hf Hf O O Hf Hf O O O O Hf O O Hf O O O O Hf Hf Hf O Hf O O O O O Hf O O O O O Hf O Hf Hf O Hf O O O Hf O Hf O O O O O Hf O O O O O O O O O O O O O O U O O O U O O U O O O O O U U O O O O O O U O O U O O U U O O O O U U O U", "tags": "101000110010010110110100101010110101100011110110011011010001100101011000122122212221121222221212122211121121112211112121112121221111222221211121111111111111111111111111111111111111111111111111", "positions_angstrom": [[6.288, 7.362, 11.415], [5.356, 6.507, 6.116], [5.567, 1.484, 9.432], [4.18, 5.397, 5.955], [1.628, 4.806, 5.884], [1.114, 8.47, 8.05], [7.818, 0.714, 12.068], [7.886, 3.349, 11.474], [8.049, 5.33, 6.328], [6.78, 2.412, 8.781], [4.725, 6.808, 22.333], [6.089, 2.103, 6.264], [2.906, 4.525, 8.179], [3.307, 2.031, 12.755], [0.042, 10.028, 6.252], [1.954, 1.695, 10.322], [5.103, 7.021, 12.455], [6.75, 5.894, 5.523], [2.868, 5.622, 9.424], [9.494, 2.322, 13.186], [1.043, 8.726, 6.458], [5.581, 7.78, 10.004], [2.514, 9.02, 5.899], [9.442, 9.755, 8.584], [0.5, 1.989, 9.696], [4.476, 9.098, 7.802], [2.647, 7.667, 11.824], [7.927, 3.803, 6.836], [1.426, 5.766, 10.187], [8.487, 1.21, 7.033], [0.605, 4.617, 10.975], [4.583, 2.013, 10.608], [0.017, 8.71, 9.208], [9.801, 5.186, 11.765], [3.513, 2.834, 6.242], [3.232, 1.366, 11.262], [5.924, 2.79, 18.361], [0.571, 7.324, 5.798], [4.574, 1.642, 6.616], [4.758, 7.742, 8.636], [8.736, 1.983, 11.8], [9.774, 1.494, 10.644], [6.214, 0.14, 10.09], [7.702, 8.494, 17.175], [0.358, 5.767, 6.237], [0.353, 3.585, 9.754], [0.807, 9.172, 10.555], [5.62, 6.753, 7.699], [9.351, 6.058, 8.762], [1.415, 3.836, 12.128], [8.636, 4.896, 9.585], [4.083, 9.208, 6.222], [3.821, 5.447, 10.752], [8.311, 4.881, 11.156], [9.804, 0.37, 7.456], [9.66, 7.391, 9.595], [4.896, 7.964, 5.497], [0.142, 5.61, 7.857], [4.504, 1.344, 8.22], [0.038, 2.614, 17.078], [3.139, 5.494, 13.334], [0.369, 1.413, 8.16], [4.37, 0.25, 5.798], [3.647, 6.407, 12.11], [9.456, 5.36, 5.501], [8.124, 9.014, 21.699], [3.315, 7.041, 8.803], [1.961, 9.128, 11.72], [6.594, 10.264, 11.652], [8.207, 6.273, 7.648], [3.06, 4.377, 6.556], [7.349, 2.369, 7.245], [10.032, 2.576, 21.901], [9.897, 5.21, 27.447], [6.4, 8.017, 27.502], [8.264, 10.406, 23.326], [1.15, 9.168, 27.071], [9.899, 10.46, 27.448], [8.148, 3.917, 27.076], [7.027, 3.553, 19.304], [1.149, 7.698, 25.681], [1.147, 5.174, 25.489], [2.897, 5.21, 27.442], [7.805, 5.868, 18.029], [1.272, 3.582, 22.13], [2.899, 1.334, 25.972], [10.316, 5.302, 17.768], [8.151, 9.167, 27.075], [6.396, 2.767, 27.503], [6.398, 1.331, 25.978], [1.148, 3.918, 27.07], [8.146, 2.446, 25.689], [0.975, 6.517, 21.895], [2.899, 6.584, 25.972], [0.936, 5.076, 23.341], [4.657, 10.423, 25.49], [0.799, 0.958, 21.638], [2.9, 8.02, 27.498], [4.654, 5.174, 25.491], [4.649, 3.918, 27.073], [2.384, 8.371, 15.61], [2.966, 8.996, 23.551], [10.031, 7.966, 21.64], [8.149, 7.697, 25.686], [6.423, 9.359, 19.798], [1.145, 7.766, 18.253], [8.148, 5.171, 25.492], [4.529, 10.36, 23.292], [8.18, 5.088, 23.408], [8.031, 5.207, 19.995], [4.651, 7.698, 25.684], [9.896, 1.332, 25.975], [4.472, 9.072, 21.493], [9.298, 7.12, 19.672], [6.331, 9.095, 23.38], [6.349, 1.11, 23.836], [8.148, 10.422, 25.493], [6.41, 2.508, 22.232], [6.398, 5.208, 27.45], [9.725, 3.817, 23.526], [2.254, 4.542, 19.431], [4.893, 5.675, 18.193], [1.147, 10.423, 25.488], [4.167, 4.88, 19.936], [9.902, 8.019, 27.498], [1.25, 10.301, 23.288], [4.652, 9.168, 27.073], [1.146, 2.447, 25.681], [2.8, 7.545, 21.956], [8.364, 6.474, 21.86], [9.929, 2.056, 19.81], [4.778, 4.052, 21.735], [6.4, 6.581, 25.976], [4.649, 2.448, 25.683], [9.898, 6.583, 25.974], [6.399, 10.458, 27.451], [2.9, 10.46, 27.441], [0.436, 4.148, 14.779], [2.897, 2.77, 27.496], [9.977, 9.132, 23.32], [4.852, 5.151, 23.436], [2.856, 5.945, 23.689], [9.899, 2.769, 27.5], [5.098, 1.038, 21.568], [3.31, 6.765, 20.154], [9.726, 0.243, 15.258], [4.816, 6.874, 15.998], [3.106, 10.237, 11.371], [6.12, 1.137, 18.263], [3.03, 0.06, 19.706], [7.429, 5.426, 15.249], [8.138, 1.39, 21.982], [1.27, 1.753, 14.654], [4.512, 3.028, 19.121], [5.949, 3.466, 16.889], [9.846, 2.397, 15.199], [1.732, 1.925, 18.956], [6.515, 6.364, 23.837], [10.116, 9.483, 20.032], [0.588, 3.802, 18.715], [5.419, 0.04, 12.718], [6.383, 3.802, 23.78], [6.215, 5.614, 16.599], [10.108, 8.037, 16.075], [6.416, 10.445, 15.498], [6.174, 2.513, 13.846], [3.646, 3.184, 15.161], [8.088, 2.011, 16.142], [7.81, 10.484, 16.765], [4.837, 10.276, 19.7], [7.801, 3.952, 21.705], [9.898, 4.467, 20.339], [7.26, 6.061, 11.45], [7.086, 8.717, 11.788], [4.077, 8.708, 18.083], [6.288, 6.382, 20.421], [3.108, 7.212, 17.463], [1.289, 9.515, 13.18], [9.25, 0.012, 17.935], [0.691, 0.424, 19.48], [9.952, 1.116, 23.822], [9.847, 6.329, 23.913], [2.27, 3.653, 13.955], [9.636, 7.489, 17.786], [1.299, 10.402, 17.058], [3.617, 0.276, 15.015], [1.402, 8.978, 21.61], [2.358, 5.735, 16.76], [4.952, 1.338, 14.357], [6.465, 7.802, 21.821], [2.927, 1.044, 23.801], [1.27, 9.905, 15.239]]}, "structure_after_r2SCAN": {"cell_angstrom": [10.5, 10.5, 33.0], "elements": "Si Si Si O O O O O Si O O O O O O O O O Si O Si O O O Si O O O O O Si O Si O O Si Si O Si Si Si O O O Si O O O Si O O Si O Si Si O O O O O O O O Si O O O Si Si O Si Si Hf O O Hf Hf O Hf O O O O O O Hf O Hf O Hf Hf O O Hf Hf O O O O Hf O O Hf O O O O Hf Hf Hf O Hf O O O O O Hf O O O O O Hf O Hf Hf O Hf O O O Hf O Hf O O O O O Hf O O O O O O O O O O O O O O U O O O U O O U O O O O O U U O O O O O O U O O U O O U U O O O O U U O U", "tags": "101000110010010110110100101010110101100011110110011011010001100101011000122122212221121222221212122211121121112211112121112121221111222221211121111111111111111111111111111111111111111111111111", "positions_angstrom": [[6.359, 7.369, 11.38], [5.356, 6.507, 6.116], [5.572, 1.482, 9.431], [4.18, 5.397, 5.955], [1.628, 4.806, 5.884], [1.114, 8.47, 8.05], [7.843, 0.711, 12.094], [7.96, 3.343, 11.534], [8.049, 5.33, 6.328], [6.78, 2.412, 8.781], [4.927, 5.93, 21.744], [6.089, 2.103, 6.264], [2.906, 4.525, 8.179], [3.334, 1.916, 12.781], [0.042, 10.028, 6.252], [1.944, 1.634, 10.363], [5.18, 7.028, 12.424], [6.75, 5.894, 5.523], [2.894, 5.614, 9.414], [9.691, 2.221, 13.12], [1.043, 8.726, 6.458], [5.607, 7.778, 9.992], [2.514, 9.02, 5.899], [9.442, 9.755, 8.584], [0.513, 1.963, 9.695], [4.476, 9.098, 7.802], [2.714, 7.607, 11.746], [7.927, 3.803, 6.836], [1.457, 5.768, 10.177], [8.487, 1.21, 7.033], [0.654, 4.611, 10.954], [4.578, 1.999, 10.609], [0.017, 8.71, 9.208], [9.867, 5.161, 11.777], [3.513, 2.834, 6.242], [3.254, 1.301, 11.256], [6.209, 2.426, 18.18], [0.571, 7.324, 5.798], [4.574, 1.642, 6.616], [4.758, 7.742, 8.636], [8.795, 1.953, 11.806], [9.752, 1.464, 10.584], [6.226, 0.151, 10.107], [8.44, 8.411, 17.22], [0.358, 5.767, 6.237], [0.399, 3.562, 9.762], [0.833, 9.145, 10.548], [5.62, 6.753, 7.699], [9.351, 6.058, 8.762], [1.548, 3.852, 12.075], [8.684, 4.877, 9.598], [4.083, 9.208, 6.222], [3.877, 5.415, 10.72], [8.371, 4.866, 11.173], [9.804, 0.37, 7.456], [9.659, 7.39, 9.597], [4.896, 7.964, 5.497], [0.142, 5.61, 7.857], [4.504, 1.344, 8.22], [0.252, 2.533, 17.2], [3.283, 5.495, 13.32], [0.369, 1.413, 8.16], [4.37, 0.25, 5.798], [3.744, 6.391, 12.063], [9.456, 5.36, 5.501], [8.441, 8.612, 21.479], [3.315, 7.041, 8.803], [2.026, 9.06, 11.658], [6.629, 10.26, 11.657], [8.207, 6.273, 7.648], [3.06, 4.377, 6.556], [7.349, 2.369, 7.245], [10.505, 1.977, 21.867], [10.191, 4.709, 27.254], [6.695, 7.516, 27.309], [8.568, 9.943, 23.109], [1.445, 8.667, 26.878], [10.193, 9.959, 27.255], [8.442, 3.416, 26.883], [7.504, 3.395, 18.567], [1.443, 7.197, 25.488], [1.442, 4.672, 25.296], [3.192, 4.709, 27.25], [8.274, 5.716, 17.662], [1.668, 3.044, 22.171], [3.193, 0.833, 25.78], [10.842, 5.038, 17.79], [8.445, 8.666, 26.883], [6.69, 2.266, 27.31], [6.692, 0.83, 25.785], [1.442, 3.417, 26.878], [8.441, 1.945, 25.496], [1.284, 6.061, 21.706], [3.194, 6.083, 25.78], [1.209, 4.642, 23.178], [4.951, 9.922, 25.297], [1.267, 0.41, 21.497], [3.194, 7.519, 27.305], [4.948, 4.673, 25.298], [4.943, 3.417, 26.88], [2.727, 8.155, 15.498], [3.286, 8.443, 23.313], [10.353, 7.575, 21.328], [8.444, 7.196, 25.494], [6.751, 8.858, 19.601], [1.529, 7.506, 18.039], [8.442, 4.67, 25.3], [4.87, 9.85, 23.137], [8.431, 4.626, 23.189], [8.456, 4.837, 19.71], [4.946, 7.197, 25.492], [10.191, 0.831, 25.783], [4.885, 8.463, 21.365], [9.662, 6.653, 19.548], [6.696, 8.574, 23.192], [6.65, 0.598, 23.65], [8.442, 9.92, 25.3], [6.687, 2.064, 22.073], [6.692, 4.707, 27.257], [9.937, 3.364, 23.241], [2.671, 4.074, 19.754], [5.291, 5.219, 18.099], [1.441, 9.922, 25.296], [4.612, 4.621, 20.0], [10.196, 7.518, 27.306], [1.595, 9.739, 23.112], [4.947, 8.667, 26.881], [1.441, 1.946, 25.489], [3.101, 7.049, 21.743], [8.637, 6.104, 21.706], [10.506, 1.676, 19.793], [4.997, 3.371, 21.703], [6.694, 6.08, 25.784], [4.944, 1.947, 25.49], [10.192, 6.082, 25.782], [6.694, 9.957, 27.259], [3.194, 9.959, 27.248], [0.628, 4.058, 14.76], [3.191, 2.269, 27.304], [10.292, 8.669, 23.084], [5.101, 4.602, 23.254], [3.16, 5.53, 23.52], [10.193, 2.268, 27.307], [5.462, 0.477, 21.41], [3.587, 6.49, 19.732], [9.994, -0.013, 15.263], [5.168, 6.408, 15.945], [3.167, 10.171, 11.322], [6.463, 0.794, 18.286], [3.368, -0.427, 19.748], [7.51, 4.842, 15.048], [8.474, 1.016, 21.828], [1.455, 1.69, 14.691], [5.027, 2.767, 19.217], [5.862, 2.8, 16.615], [10.125, 2.218, 15.148], [2.2, 1.461, 18.695], [6.694, 5.909, 23.561], [10.399, 9.1, 19.712], [1.134, 3.446, 18.707], [5.46, -0.014, 12.753], [6.732, 3.317, 23.641], [6.482, 4.988, 16.511], [10.556, 7.653, 15.783], [6.682, 10.241, 15.529], [6.215, 2.38, 13.778], [3.796, 3.199, 15.065], [8.367, 1.976, 15.854], [8.073, 10.376, 16.757], [5.176, 9.796, 19.576], [7.804, 3.677, 21.348], [10.245, 4.045, 20.211], [7.327, 6.062, 11.442], [7.157, 8.721, 11.75], [4.524, 8.476, 17.882], [6.714, 6.031, 20.085], [3.545, 6.876, 17.413], [1.396, 9.377, 13.149], [9.36, 0.288, 17.954], [1.118, 0.002, 19.301], [10.295, 0.637, 23.613], [10.101, 5.833, 23.733], [2.434, 3.647, 13.86], [10.038, 7.041, 17.56], [1.384, 10.016, 17.08], [3.718, 0.2, 15.148], [1.723, 8.476, 21.335], [2.781, 5.295, 16.93], [5.058, 1.232, 14.45], [6.812, 7.311, 21.607], [3.266, 0.5, 23.616], [1.398, 9.479, 15.22]]}, "run_times": ["melt and quench of 2 cells with the learned potential PET-MAD, 64 runs (192 atoms): 3,184 to 7,906 s each on 4 vCPUs (AMD EPYC, Intel Xeon).", "r²SCAN relaxation, 128 runs (192 atoms): 1,016 to 10,690 s each on 16 vCPUs (AMD EPYC, Intel Xeon).", "HSE06 single point, 4 runs (192 atoms): 844 to 1,442 s each on 16 vCPUs (AMD EPYC)."]}